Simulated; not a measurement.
{"formula": "Zr2Fe2Co15", "space_group": "R-3m", "property": "orbital make-up of the electronic states", "method": {"name": "r²SCAN, with Löwdin's projections of the states", "program": "our DFT code", "known_error": "In our tests on 61 crystals, our DFT code and VASP agreed within 0.05 eV on a centre and 1 point on a share nine times in ten, but another choice of orbitals often changes a share by 10 to 60% of itself, and typically moves a centre by 0.1 eV, or by 0.3 for an early metal's d and 0.7 for a metal's p."}, "notes": ["Our DFT code projects the states on free atoms' orbitals, made orthogonal by Löwdin's method, and our own script averages over energy, so counts and shares are approximate.", "A shell's centre is the mean energy of the middle 80% of its filled states, over all its element's atoms, and its marks are the means around their 10% and 90% points. Its count includes its share of the bonds, so a formally empty shell has one too.", "Energies are from the Fermi level, and states are counted down to −12 eV, or −17 for Zr 4d. A shell may have gaps between its marks, so its centre is a mean and needn't be a level. Weight in a distant band can pull a mark far out, and the centre too.", "Densities of states are of both spins, and are converged to about 5%, except beside narrow peaks and in dips. Those at the Fermi level are averaged over about 0.1 eV, so beside a steep edge they take in its tail.", "The rest of the states lies in shells that aren't named, such as most elements' outer s, or in no orbital, as between the atoms. Most metals' empty p shells aren't projected on, so their neighbours' counts and shares take in part of that weight.", "The remaining notes are on the crystal's structure and ground state.", "r²SCAN puts the magnetic metals Cr, Fe and Co too low in energy beside many of their compounds, so one that has been made can seem unstable, most of all where that element is among its competing phases.", "r²SCAN can give a metal moments that are too large, or that the real one lacks, and can choose the wrong order."], "values": {"filled_shells": {"Zr 4d": {"electrons_per_atom": 3.1, "centre_eV": -2.73, "lower_mark_eV": -5.2, "upper_mark_eV": -0.5}, "Fe 3d": {"electrons_per_atom": 6.7, "centre_eV": -3.11, "lower_mark_eV": -5.2, "upper_mark_eV": -1.2}, "Co 3d": {"electrons_per_atom": 7.8, "centre_eV": -2.87, "lower_mark_eV": -4.9, "upper_mark_eV": -1.0}}, "states_at_the_fermi_level_per_eV_per_atom": 0.76, "mean_states_per_eV_per_atom_in_ranges_from_the_fermi_level": {"−1.5 to 0 eV": 0.81, "−0.3 to 0 eV": 0.78, "0 to 0.3 eV": 0.85, "0 to 1.5 eV": 1.13}, "shares_at_the_fermi_level_percent": {"Co 3d": 71, "Zr 4d": 10, "Fe 3d": 7, "the rest": 12}, "states_at_the_fermi_level_per_eV_per_atom_of_its_element": {"Zr 4d": 0.76, "Fe 3d": 0.49, "Co 3d": 0.68}}, "structure": {"cell": {"a": 8.172, "c": 11.972}, "sites": [["Zr", "6c", 0, 0, 0.3471], ["Fe", "6c", 0, 0, 0.0998], ["Co", "9d", 0.5, 0, 0.5], ["Co", "18f", 0.2917, 0, 0], ["Co", "18h", 0.1635, 0.8365, 0.4827]], "relaxed_in": "r²SCAN", "starting_structure": "a calculated one from the Alexandria database"}, "ground_state": {"method": "r²SCAN", "program": "our DFT code", "energy_above_hull_meV_per_atom": 55, "magnetic_order": "ferromagnetic"}, "notes_on_the_results": {"notes": ["Within 1.5 eV of the Fermi level the density of states, per eV and atom and averaged over about 0.1 eV, is highest (1.41) at +0.95 eV. Within 1.5 eV of the Fermi level it is lowest (0.58) at −1.15 eV."]}, "run_times": {"this_property": ["Our DFT code, r²SCAN single point with density of states (19 atoms, 6×6×6 k-mesh, 11×11×11 k-mesh for the density of states, spin-polarised): 3.8 min on 16 vCPUs (Intel Xeon)."]}}